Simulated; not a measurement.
{"formula": "BaY2Si2O7F2", "space_group": "P-1", "property": "shifts of the vibrations at Γ with pressure", "method": {"name": "harmonic modes at Γ, from force constants by perturbation theory in r²SCAN, in cells with 2% less and more volume, with the shape and atoms relaxed", "program": "The DFT code, with our own scripts for the modes and their slopes", "known_error": "In our tests on 14 insulators without moments, half of 62 measured slopes, all under 10 cm⁻¹ per GPa, were met within 0.4, and nine in ten within 1.1."}, "notes": ["A Grüneisen parameter is −d ln ν/d ln V, and a slope is that times the frequency over the bulk modulus, both at zero pressure and 0 K.", "In our tests, two codes' Grüneisen parameters differed by up to 0.15 for lines above 170 cm⁻¹, and mostly by up to 0.4 for those from 90 to 150, and none under 90 was compared. For a line near 90 cm⁻¹ that pressure softens fast, they were −5.9 and −4.4.", "Polar modes are taken at their transverse frequencies.", "The cell's angles change too, so the axes' changes needn't add up to the volume's.", "The remaining notes are on the crystal's structure and ground state.", "The gap in r²SCAN is typically 20 to 30% too narrow, by our tests."], "structure": {"cell": {"a": 5.168, "b": 6.842, "c": 11.744, "alpha": 92.96, "beta": 102.14, "gamma": 111.48}, "sites": [["Ba", "2i", 0.094, 0.3803, 0.2497], ["Y", "2i", 0.1729, 0.2017, 0.624], ["Y", "2i", 0.3166, 0.1948, 0.9559], ["Si", "2i", 0.2722, 0.9321, 0.218], ["Si", "2i", 0.372, 0.7516, 0.5656], ["O", "2i", 0.0215, 0.2737, 0.7909], ["O", "2i", 0.1272, 0.8534, 0.5558], ["O", "2i", 0.1722, 0.0587, 0.1168], ["O", "2i", 0.2942, 0.554, 0.6399], ["O", "2i", 0.3171, 0.0689, 0.3476], ["O", "2i", 0.4253, 0.7027, 0.4395], ["O", "2i", 0.448, 0.1183, 0.7846], ["F", "2i", 0.2862, 0.8261, 0.9457], ["F", "2i", 0.346, 0.4817, 0.0705]], "relaxed_in": "r²SCAN", "starting_structure": "a measured one from the Crystallography Open Database"}, "values": {"highest_mode_slope_cm-1_per_GPa": 5.8, "highest_mode_gruneisen_parameter": 0.49, "least_gruneisen_parameter_of_modes_from_50_cm-1": 0.02, "modes": [{"frequency_cm-1": 65, "symmetry": "Ag", "allowed_in": "Raman", "gruneisen_parameter": 2.8, "slope_cm-1_per_GPa": 2.1, "kinetic_energy_and_motion": "Ba 68%, F 17%"}, {"frequency_cm-1": 85, "symmetry": "Ag", "allowed_in": "Raman", "gruneisen_parameter": 1.3, "slope_cm-1_per_GPa": 1.2, "kinetic_energy_and_motion": "Ba 76%"}, {"frequency_cm-1": 89, "symmetry": "Au", "allowed_in": "infrared", "gruneisen_parameter": 2.0, "slope_cm-1_per_GPa": 2.1, "kinetic_energy_and_motion": "Ba 57%, Y 19%"}, {"frequency_cm-1": 93, "symmetry": "Au", "allowed_in": "infrared", "gruneisen_parameter": 1.3, "slope_cm-1_per_GPa": 1.4, "kinetic_energy_and_motion": "Y 43%, F 22%, Ba 19%"}, {"frequency_cm-1": 96, "symmetry": "Ag", "allowed_in": "Raman", "gruneisen_parameter": 0.7, "slope_cm-1_per_GPa": 0.8, "kinetic_energy_and_motion": "Ba 35%, F 28%, Y 16%"}, {"frequency_cm-1": 106, "symmetry": "Ag", "allowed_in": "Raman", "gruneisen_parameter": 1.7, "slope_cm-1_per_GPa": 2.1, "kinetic_energy_and_motion": "Ba 68%"}, {"frequency_cm-1": 113, "symmetry": "Au", "allowed_in": "infrared", "gruneisen_parameter": 2.4, "slope_cm-1_per_GPa": 3.0, "kinetic_energy_and_motion": "Ba 49%, Y 24%, O 18%"}, {"frequency_cm-1": 122, "symmetry": "Au", "allowed_in": "infrared", "gruneisen_parameter": 1.5, "slope_cm-1_per_GPa": 2.1, "kinetic_energy_and_motion": "Y 53%, O 19%"}, {"frequency_cm-1": 133, "symmetry": "Au", "allowed_in": "infrared", "gruneisen_parameter": 2.1, "slope_cm-1_per_GPa": 3.2, "kinetic_energy_and_motion": "Ba 64%, Y 18%"}, {"frequency_cm-1": 136, "symmetry": "Ag", "allowed_in": "Raman", "gruneisen_parameter": 1.4, "slope_cm-1_per_GPa": 2.2, "kinetic_energy_and_motion": "Y 42%, F 39%"}, {"frequency_cm-1": 145, "symmetry": "Ag", "allowed_in": "Raman", "gruneisen_parameter": 1.7, "slope_cm-1_per_GPa": 2.8, "kinetic_energy_and_motion": "Y 41%, Ba 23%, O 20%"}, {"frequency_cm-1": 157, "symmetry": "Au", "allowed_in": "infrared", "gruneisen_parameter": 0.7, "slope_cm-1_per_GPa": 1.2, "kinetic_energy_and_motion": "F 54%, Y 33%"}, {"frequency_cm-1": 161, "symmetry": "Ag", "allowed_in": "Raman", "gruneisen_parameter": 0.9, "slope_cm-1_per_GPa": 1.7, "kinetic_energy_and_motion": "Y 45%, O 30%, F 21%"}, {"frequency_cm-1": 168, "symmetry": "Ag", "allowed_in": "Raman", "gruneisen_parameter": 1.2, "slope_cm-1_per_GPa": 2.2, "kinetic_energy_and_motion": "Y 49%, O 33%"}, {"frequency_cm-1": 175, "symmetry": "Ag", "allowed_in": "Raman", "gruneisen_parameter": 1.62, "slope_cm-1_per_GPa": 3.2, "kinetic_energy_and_motion": "Y 48%, O 24%"}, {"frequency_cm-1": 176, "symmetry": "Au", "allowed_in": "infrared", "gruneisen_parameter": 1.29, "slope_cm-1_per_GPa": 2.6, "kinetic_energy_and_motion": "F 38%, Y 32%, O 24%"}, {"frequency_cm-1": 178, "symmetry": "Ag", "allowed_in": "Raman", "gruneisen_parameter": 0.52, "slope_cm-1_per_GPa": 1.1, "kinetic_energy_and_motion": "O 55%, Y 20%, F 15%"}, {"frequency_cm-1": 183, "symmetry": "Au", "allowed_in": "infrared", "gruneisen_parameter": 0.98, "slope_cm-1_per_GPa": 2.0, "kinetic_energy_and_motion": "F 59%, O 24%; stretches Y–F"}, {"frequency_cm-1": 191, "symmetry": "Ag", "allowed_in": "Raman", "gruneisen_parameter": 1.32, "slope_cm-1_per_GPa": 2.9, "kinetic_energy_and_motion": "O 47%, Y 33%"}, {"frequency_cm-1": 191, "symmetry": "Au", "allowed_in": "infrared", "gruneisen_parameter": 0.77, "slope_cm-1_per_GPa": 1.7, "kinetic_energy_and_motion": "F 50%, O 24%, Y 19%"}, {"frequency_cm-1": 200, "symmetry": "Ag", "allowed_in": "Raman", "gruneisen_parameter": 1.83, "slope_cm-1_per_GPa": 4.2, "kinetic_energy_and_motion": "Y 69%, F 15%"}, {"frequency_cm-1": 211, "symmetry": "Au", "allowed_in": "infrared", "gruneisen_parameter": 1.55, "slope_cm-1_per_GPa": 3.8, "kinetic_energy_and_motion": "Y 34%, O 34%, F 26%"}, {"frequency_cm-1": 213, "symmetry": "Au", "allowed_in": "infrared", "gruneisen_parameter": 1.03, "slope_cm-1_per_GPa": 2.5, "kinetic_energy_and_motion": "O 47%, Y 24%"}, {"frequency_cm-1": 213, "symmetry": "Ag", "allowed_in": "Raman", "gruneisen_parameter": 0.99, "slope_cm-1_per_GPa": 2.4, "kinetic_energy_and_motion": "Y 51%, O 34%"}, {"frequency_cm-1": 219, "symmetry": "Ag", "allowed_in": "Raman", "gruneisen_parameter": 1.95, "slope_cm-1_per_GPa": 4.9, "kinetic_energy_and_motion": "O 62%, Si 24%; shifts Si₂O₇ groups"}, {"frequency_cm-1": 220, "symmetry": "Au", "allowed_in": "infrared", "gruneisen_parameter": 2.58, "slope_cm-1_per_GPa": 6.5, "kinetic_energy_and_motion": "O 56%, Y 19%, F 15%"}, {"frequency_cm-1": 229, "symmetry": "Ag", "allowed_in": "Raman", "gruneisen_parameter": 1.63, "slope_cm-1_per_GPa": 4.3, "kinetic_energy_and_motion": "Y 37%, F 34%, O 24%"}, {"frequency_cm-1": 232, "symmetry": "Au", "allowed_in": "infrared", "gruneisen_parameter": 1.12, "slope_cm-1_per_GPa": 3.0, "kinetic_energy_and_motion": "O 51%, Y 24%"}, {"frequency_cm-1": 238, "symmetry": "Ag", "allowed_in": "Raman", "gruneisen_parameter": 0.82, "slope_cm-1_per_GPa": 2.2, "kinetic_energy_and_motion": "O 52%, Y 26%, Si 19%"}, {"frequency_cm-1": 249, "symmetry": "Au", "allowed_in": "infrared", "gruneisen_parameter": 2.18, "slope_cm-1_per_GPa": 6.2, "kinetic_energy_and_motion": "O 53%, Y 19%, F 17%"}, {"frequency_cm-1": 251, "symmetry": "Ag", "allowed_in": "Raman", "gruneisen_parameter": 1.14, "slope_cm-1_per_GPa": 3.3, "kinetic_energy_and_motion": "F 45%, O 33%, Y 16%"}, {"frequency_cm-1": 257, "symmetry": "Au", "allowed_in": "infrared", "gruneisen_parameter": 1.14, "slope_cm-1_per_GPa": 3.4, "kinetic_energy_and_motion": "O 49%, Y 32%"}, {"frequency_cm-1": 259, "symmetry": "Ag", "allowed_in": "Raman", "gruneisen_parameter": 1.63, "slope_cm-1_per_GPa": 4.8, "kinetic_energy_and_motion": "O 58%, Y 20%, Si 18%"}, {"frequency_cm-1": 274, "symmetry": "Au", "allowed_in": "infrared", "gruneisen_parameter": 1.16, "slope_cm-1_per_GPa": 3.6, "kinetic_energy_and_motion": "O 70%; stretches Y–O"}, {"frequency_cm-1": 280, "symmetry": "Au", "allowed_in": "infrared", "gruneisen_parameter": 1.78, "slope_cm-1_per_GPa": 5.7, "kinetic_energy_and_motion": "O 51%, Y 19%, F 19%"}, {"frequency_cm-1": 284, "symmetry": "Ag", "allowed_in": "Raman", "gruneisen_parameter": 1.43, "slope_cm-1_per_GPa": 4.6, "kinetic_energy_and_motion": "O 71%"}, {"frequency_cm-1": 293, "symmetry": "Ag", "allowed_in": "Raman", "gruneisen_parameter": 1.05, "slope_cm-1_per_GPa": 3.5, "kinetic_energy_and_motion": "O 49%, F 40%"}, {"frequency_cm-1": 294, "symmetry": "Au", "allowed_in": "infrared", "gruneisen_parameter": 1.64, "slope_cm-1_per_GPa": 5.5, "kinetic_energy_and_motion": "O 63%, F 22%"}, {"frequency_cm-1": 307, "symmetry": "Ag", "allowed_in": "Raman", "gruneisen_parameter": 1.58, "slope_cm-1_per_GPa": 5.6, "kinetic_energy_and_motion": "O 54%, F 30%"}, {"frequency_cm-1": 317, "symmetry": "Ag", "allowed_in": "Raman", "gruneisen_parameter": 1.35, "slope_cm-1_per_GPa": 4.9, "kinetic_energy_and_motion": "F 49%, O 38%; stretches Y–F"}, {"frequency_cm-1": 321, "symmetry": "Au", "allowed_in": "infrared", "gruneisen_parameter": 1.27, "slope_cm-1_per_GPa": 4.7, "kinetic_energy_and_motion": "O 65%, F 23%"}, {"frequency_cm-1": 336, "symmetry": "Au", "allowed_in": "infrared", "gruneisen_parameter": 1.39, "slope_cm-1_per_GPa": 5.3, "kinetic_energy_and_motion": "F 64%, O 21%; stretches Y–F"}, {"frequency_cm-1": 348, "symmetry": "Ag", "allowed_in": "Raman", "gruneisen_parameter": 0.27, "slope_cm-1_per_GPa": 1.1, "kinetic_energy_and_motion": "O 81%; bends Si₂O₇ groups"}, {"frequency_cm-1": 357, "symmetry": "Au", "allowed_in": "infrared", "gruneisen_parameter": 0.63, "slope_cm-1_per_GPa": 2.6, "kinetic_energy_and_motion": "O 84%; bends Si₂O₇ groups"}, {"frequency_cm-1": 364, "symmetry": "Au", "allowed_in": "infrared", "gruneisen_parameter": 0.74, "slope_cm-1_per_GPa": 3.1, "kinetic_energy_and_motion": "O 80%; bends Si₂O₇ groups"}, {"frequency_cm-1": 365, "symmetry": "Ag", "allowed_in": "Raman", "gruneisen_parameter": 1.02, "slope_cm-1_per_GPa": 4.3, "kinetic_energy_and_motion": "O 67%, F 25%; bends Si₂O₇ groups"}, {"frequency_cm-1": 369, "symmetry": "Ag", "allowed_in": "Raman", "gruneisen_parameter": 0.8, "slope_cm-1_per_GPa": 3.4, "kinetic_energy_and_motion": "O 78%; bends Si₂O₇ groups"}, {"frequency_cm-1": 377, "symmetry": "Au", "allowed_in": "infrared", "gruneisen_parameter": 0.85, "slope_cm-1_per_GPa": 3.7, "kinetic_energy_and_motion": "O 63%, F 20%; bends Si₂O₇ groups"}, {"frequency_cm-1": 390, "symmetry": "Ag", "allowed_in": "Raman", "gruneisen_parameter": 0.67, "slope_cm-1_per_GPa": 3.0, "kinetic_energy_and_motion": "F 68%, O 23%"}, {"frequency_cm-1": 403, "symmetry": "Ag", "allowed_in": "Raman", "gruneisen_parameter": 0.97, "slope_cm-1_per_GPa": 4.5, "kinetic_energy_and_motion": "O 66%, F 27%; bends Si₂O₇ groups"}, {"frequency_cm-1": 416, "symmetry": "Au", "allowed_in": "infrared", "gruneisen_parameter": 0.78, "slope_cm-1_per_GPa": 3.7, "kinetic_energy_and_motion": "O 77%; bends Si₂O₇ groups"}, {"frequency_cm-1": 421, "symmetry": "Ag", "allowed_in": "Raman", "gruneisen_parameter": 0.73, "slope_cm-1_per_GPa": 3.5, "kinetic_energy_and_motion": "F 48%, O 47%"}, {"frequency_cm-1": 426, "symmetry": "Au", "allowed_in": "infrared", "gruneisen_parameter": 0.99, "slope_cm-1_per_GPa": 4.8, "kinetic_energy_and_motion": "F 46%, O 39%; stretches Y–F"}, {"frequency_cm-1": 450, "symmetry": "Au", "allowed_in": "infrared", "gruneisen_parameter": 0.32, "slope_cm-1_per_GPa": 1.6, "kinetic_energy_and_motion": "O 72%, Si 24%; bends Si₂O₇ groups"}, {"frequency_cm-1": 456, "symmetry": "Ag", "allowed_in": "Raman", "gruneisen_parameter": 0.61, "slope_cm-1_per_GPa": 3.2, "kinetic_energy_and_motion": "O 85%; bends Si₂O₇ groups"}, {"frequency_cm-1": 457, "symmetry": "Au", "allowed_in": "infrared", "gruneisen_parameter": 0.16, "slope_cm-1_per_GPa": 0.8, "kinetic_energy_and_motion": "O 76%, Si 23%; bends Si₂O₇ groups"}, {"frequency_cm-1": 469, "symmetry": "Ag", "allowed_in": "Raman", "gruneisen_parameter": 0.13, "slope_cm-1_per_GPa": 0.7, "kinetic_energy_and_motion": "O 71%, Si 24%; bends Si₂O₇ groups"}, {"frequency_cm-1": 493, "symmetry": "Au", "allowed_in": "infrared", "gruneisen_parameter": 0.22, "slope_cm-1_per_GPa": 1.2, "kinetic_energy_and_motion": "O 74%, Si 21%; bends Si₂O₇ groups"}, {"frequency_cm-1": 504, "symmetry": "Ag", "allowed_in": "Raman", "gruneisen_parameter": 0.36, "slope_cm-1_per_GPa": 2.1, "kinetic_energy_and_motion": "O 80%, Si 18%; bends Si₂O₇ groups"}, {"frequency_cm-1": 508, "symmetry": "Au", "allowed_in": "infrared", "gruneisen_parameter": 0.49, "slope_cm-1_per_GPa": 2.9, "kinetic_energy_and_motion": "O 78%, Si 20%; bends Si₂O₇ groups"}, {"frequency_cm-1": 528, "symmetry": "Ag", "allowed_in": "Raman", "gruneisen_parameter": 0.36, "slope_cm-1_per_GPa": 2.2, "kinetic_energy_and_motion": "O 71%, Si 25%; bends Si₂O₇ groups"}, {"frequency_cm-1": 544, "symmetry": "Au", "allowed_in": "infrared", "gruneisen_parameter": 0.51, "slope_cm-1_per_GPa": 3.2, "kinetic_energy_and_motion": "O 72%, Si 20%; bends Si₂O₇ groups"}, {"frequency_cm-1": 559, "symmetry": "Ag", "allowed_in": "Raman", "gruneisen_parameter": 0.48, "slope_cm-1_per_GPa": 3.1, "kinetic_energy_and_motion": "O 76%, Si 23%; bends Si₂O₇ groups"}, {"frequency_cm-1": 573, "symmetry": "Ag", "allowed_in": "Raman", "gruneisen_parameter": 0.43, "slope_cm-1_per_GPa": 2.9, "kinetic_energy_and_motion": "O 81%, Si 16%; bends Si₂O₇ groups"}, {"frequency_cm-1": 580, "symmetry": "Au", "allowed_in": "infrared", "gruneisen_parameter": 0.52, "slope_cm-1_per_GPa": 3.5, "kinetic_energy_and_motion": "O 81%, Si 17%; bends Si₂O₇ groups"}, {"frequency_cm-1": 678, "symmetry": "Au", "allowed_in": "infrared", "gruneisen_parameter": 0.46, "slope_cm-1_per_GPa": 3.6, "kinetic_energy_and_motion": "O 53%, Si 47%; stretches Si–O symmetrically"}, {"frequency_cm-1": 685, "symmetry": "Ag", "allowed_in": "Raman", "gruneisen_parameter": 0.5, "slope_cm-1_per_GPa": 3.9, "kinetic_energy_and_motion": "O 53%, Si 47%; stretches Si–O symmetrically"}, {"frequency_cm-1": 836, "symmetry": "Au", "allowed_in": "infrared", "gruneisen_parameter": 0.43, "slope_cm-1_per_GPa": 4.1, "kinetic_energy_and_motion": "O 80%, Si 19%; stretches Si–O"}, {"frequency_cm-1": 851, "symmetry": "Ag", "allowed_in": "Raman", "gruneisen_parameter": 0.39, "slope_cm-1_per_GPa": 3.9, "kinetic_energy_and_motion": "O 82%, Si 18%; stretches Si–O"}, {"frequency_cm-1": 874, "symmetry": "Au", "allowed_in": "infrared", "gruneisen_parameter": 0.37, "slope_cm-1_per_GPa": 3.7, "kinetic_energy_and_motion": "O 62%, Si 38%; stretches Si–O"}, {"frequency_cm-1": 887, "symmetry": "Ag", "allowed_in": "Raman", "gruneisen_parameter": 0.41, "slope_cm-1_per_GPa": 4.1, "kinetic_energy_and_motion": "O 63%, Si 37%; stretches Si–O"}, {"frequency_cm-1": 901, "symmetry": "Au", "allowed_in": "infrared", "gruneisen_parameter": 0.02, "slope_cm-1_per_GPa": 0.2, "kinetic_energy_and_motion": "O 88%; stretches Si–O antisymmetrically"}, {"frequency_cm-1": 904, "symmetry": "Ag", "allowed_in": "Raman", "gruneisen_parameter": 0.05, "slope_cm-1_per_GPa": 0.5, "kinetic_energy_and_motion": "O 87%; stretches Si–O"}, {"frequency_cm-1": 922, "symmetry": "Au", "allowed_in": "infrared", "gruneisen_parameter": 0.66, "slope_cm-1_per_GPa": 7.0, "kinetic_energy_and_motion": "O 59%, Si 41%; stretches Si–O antisymmetrically"}, {"frequency_cm-1": 928, "symmetry": "Au", "allowed_in": "infrared", "gruneisen_parameter": 0.19, "slope_cm-1_per_GPa": 2.0, "kinetic_energy_and_motion": "O 76%, Si 24%; stretches Si–O"}, {"frequency_cm-1": 935, "symmetry": "Ag", "allowed_in": "Raman", "gruneisen_parameter": 0.51, "slope_cm-1_per_GPa": 5.5, "kinetic_energy_and_motion": "O 64%, Si 35%; stretches Si–O antisymmetrically"}, {"frequency_cm-1": 952, "symmetry": "Ag", "allowed_in": "Raman", "gruneisen_parameter": 0.29, "slope_cm-1_per_GPa": 3.1, "kinetic_energy_and_motion": "O 68%, Si 32%; stretches Si–O"}, {"frequency_cm-1": 974, "symmetry": "Ag", "allowed_in": "Raman", "gruneisen_parameter": 0.49, "slope_cm-1_per_GPa": 5.5, "kinetic_energy_and_motion": "O 55%, Si 45%; stretches Si–O antisymmetrically"}, {"frequency_cm-1": 985, "symmetry": "Au", "allowed_in": "infrared", "gruneisen_parameter": 0.53, "slope_cm-1_per_GPa": 6.0, "kinetic_energy_and_motion": "O 56%, Si 44%; stretches Si–O antisymmetrically"}, {"frequency_cm-1": 998, "symmetry": "Ag", "allowed_in": "Raman", "gruneisen_parameter": 0.41, "slope_cm-1_per_GPa": 4.6, "kinetic_energy_and_motion": "O 57%, Si 43%; stretches Si–O antisymmetrically"}, {"frequency_cm-1": 1040, "symmetry": "Au", "allowed_in": "infrared", "gruneisen_parameter": 0.49, "slope_cm-1_per_GPa": 5.8, "kinetic_energy_and_motion": "O 57%, Si 43%; stretches Si–O antisymmetrically"}], "bulk_modulus_GPa": 87, "percent_change_of_axes_for_1_percent_of_volume": {"a": 0.51, "b": 0.22, "c": 0.12}}, "ground_state": {"method": "r²SCAN", "program": "dft", "energy_above_hull_meV_per_atom": 0, "magnetic_order": "none"}, "notes_on_the_results": {"notes": ["A separate calculation of its harmonic spectrum, by frozen waves, found no imaginary mode at its own wavevectors."]}, "run_times": {"this_property": ["r²SCAN relaxation in a fixed cell, 9 runs (28 atoms, 126 k-points): from 35 s (2 steps) to 63 s (6 steps) on 16 vCPUs (AMD EPYC), summing to 7.5 min.", "r²SCAN DFPT Γ-point phonons with their ground state, 3 runs (28 atoms, 30 k-points): 39 to 60 s each on 16 vCPUs, summing to 2.4 min.", "Together these used 2.6 vCPU-hours."]}}